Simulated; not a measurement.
{"formula": "NaCeO2", "space_group": "I4_1/amd", "property": "effective masses", "method": {"name": "r²SCAN+U without spin–orbit coupling or phonons, as the bare bands' conductivity masses, averaged over each edge's carriers at 300 K", "program": "The DFT code and BoltzTraP2 26.3.1"}, "notes": ["A carrier's mass is the harmonic mean over directions.", "The distance to the next band is the least at one k-point, among the states within 0.1 eV of the edge.", "The moments are held in their order, which a real crystal may have lost at 300 K. Another order, even of nearly the same energy, can halve or double a heavy mass.", "Values are capped at 50 mₑ. A heavier mass is only rough, and the interpolation's noise can make it far too light.", "These masses can depend strongly on the U, and with the same U two codes differed by a quarter in one of our tests. Real carriers in such a crystal may hop as small polarons, which are left out.", "The remaining notes are on the crystal's structure and ground state.", "In our tests on UO₂, CeO₂ and CeF₃, the gap in r²SCAN+U was about 1 to 3 eV too narrow (against the measured gaps in Chen and Kaltsoyannis, J. Phys. Chem. C 126, 11426, 2022; Lukens et al., Chemical Science, 2023; and Itoh et al., Journal of Luminescence, 2009).", "r²SCAN+U can choose the wrong magnetic order, or give one to a crystal that really has none."], "caution": "Some of these results are doubtful; see the notes after them.", "values": {"electron_mass_mₑ": 0.47, "electron_masses_by_direction_mₑ": {"in the ab plane": 0.54, "along c": 0.38}, "electron_density_of_states_mass_mₑ": 0.47, "effective_density_of_conduction_states_at_300_K_per_cm3": 8.2e+18, "conduction_bottom_at": "Γ", "distance_to_the_next_conduction_band_of_its_spin_eV": 0.55, "hole_mass_mₑ": "over 50", "hole_masses_by_direction_mₑ": {"in the ab plane": "over 50", "along c": "over 50"}, "hole_density_of_states_mass_mₑ": 49, "effective_density_of_valence_states_at_300_K_per_cm3": 8.6e+21, "valence_top_at": "Γ", "distance_to_the_next_valence_band_of_its_spin_eV": 2.95}, "structure": {"origin_choice": 2, "cell": {"a": 4.776, "c": 11.037}, "sites": [["Na", "4a", 0, 0.75, 0.125], ["Ce", "4b", 0, 0.25, 0.375], ["O", "8e", 0, 0.25, 0.1555]], "relaxed_in": "r²SCAN+U (U = 1 eV on Ce)", "starting_structure": "a calculated one from the Materials Project"}, "ground_state": {"method": "r²SCAN+U", "program": "dft", "energy_above_hull_meV_per_atom": 0, "magnetic_order": "antiferromagnetic"}, "notes_on_the_results": {"notes": ["Holes, whose edge lies at Γ: 600 mₑ in the ab plane and 310 along c, with a harmonic mean of 450. Their density-of-states mass, with all bands and valleys, is 48.8 mₑ. At the edge's own wavevector, the next band of its spin lies 2.97 eV lower. Among the states within 0.1 eV of the edge, that vertical distance falls to about 2.95 eV.", "The gap of these bands, 1.20 eV, is well under HSE06's, 2.56, so their edges may be other states than the real ones, or have other shapes.", "The conduction band may be cerium's 4f, which r²SCAN misplaces.", "The remaining notes are on the crystal's structure and ground state.", "Learned potentials relaxed some other structures of this formula and put them higher, and DFT didn't calculate them, so one may still be lower."], "on_the_method": {"known_error": "We have no test on magnets or on bands as narrow as its holes', whose masses depend strongly on the functional and the U, and whose real carriers often hop as small polarons."}}, "run_times": {"this_property": ["r²SCAN+U single point with band energies, 4 runs (8 atoms, 288 k-points, spin-polarised): from 62 s (bands at 21 k-points) to 1.9 min (bands at 48 k-points) on 4 vCPUs (Intel Xeon), summing to 5.1 min.", "r²SCAN+U single point with band energies, 2 runs (8 atoms, 288 k-points, bands at 320 k-points, spin-polarised): 43 to 44 s each on 16 vCPUs (Intel Xeon).", "BoltzTraP2, band interpolation and Boltzmann transport (8 atoms, 4 bands, 140 irreducible k-points): 10 s on 4 vCPUs (Intel Xeon).", "Together these used 44 vCPU-minutes."]}}